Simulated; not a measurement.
{"formula": "Mg2NiIrAs2", "space_group": "Ibam", "property": "plasma frequency and Fermi velocity", "method": {"name": "r²SCAN", "program": "The DFT code and BoltzTraP2 26.3.1", "known_error": "In our tests on 28 metals, its plasma frequencies missed the measured ones by 13% in the median and were mostly too high, most of all in the magnets Fe and FeSn, at 1.7 and 2.6 times the measured."}, "notes": ["BoltzTraP2 interpolated the bands from 648 irreducible k-points. The sums over the Fermi surface are at 300 K, without spin–orbit coupling. The plasma frequency is Drude's, unscreened. All electrons are taken to have one mean free path λ, which isn't calculated. Correlations that make electrons heavier are left out.", "These are the figures of the magnetic order that is given, and can change much with that order."], "caution": "The crystal's structure or ground state is in some doubt; see the notes after the results.", "values": {"plasma_frequency_eV": 2.74, "rms_fermi_velocity_1e5_m_per_s": 3.6, "resistivity_times_mean_free_path_1e-16_ohm_m2": 26.0, "lowest_plasma_frequency_eV": 2.55, "highest_plasma_frequency_eV": 2.84, "resistivity_times_mean_free_path_along_best_axis_1e-16_ohm_m2": 22.1, "resistivity_times_mean_free_path_along_worst_axis_1e-16_ohm_m2": 30.9}, "structure": {"cell": {"a": 5.627, "b": 12.131, "c": 5.724}, "sites": [["Mg", "8j", 0.2414, 0.3434, 0], ["Ni", "4a", 0, 0, 0.25], ["Ir", "4b", 0.5, 0, 0.25], ["As", "8j", 0.2277, 0.1226, 0]], "relaxed_in": "r²SCAN", "starting_structure": "a calculated one from the Alexandria database"}, "ground_state": {"method": "r²SCAN", "program": "dft", "energy_above_hull_meV_per_atom": 91, "magnetic_order": "antiferromagnetic"}, "notes_on_the_results": {"notes": ["The plasma frequency is 2.84 eV along a, 2.82 along c and 2.55 along b, with a root mean square of 2.74. On their own k-mesh, these sums have 0.36 states per eV and atom at the Fermi level.", "The resistivity times λ is 22.1 × 10⁻¹⁶ Ω m² along c, 26.3 along a and 30.9 along b, with a harmonic mean of 26.0.", "The remaining notes are on the crystal's structure and ground state.", "DFT often gives a metal weak moments that the real one lacks, so this one's may not be real."]}, "run_times": {"this_property": ["r²SCAN single point with band energies, 8 runs (24 atoms, 216 k-points, spin-polarised): from 36 s (bands at 107 k-points) to 3.6 min (bands at 320 k-points) on 16 vCPUs, summing to 18 min.", "BoltzTraP2, band interpolation and Boltzmann transport, 4 runs (24 atoms): from 4 s (20 bands, 48 irreducible k-points) to 9 s (24 bands, 648 irreducible k-points) on 4 vCPUs (AMD EPYC), summing to 22 s.", "Together these used 4.7 vCPU-hours."]}}